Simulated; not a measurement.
{"formula": "HfZrON2", "space_group": "I4mm", "property": "infrared spectrum", "method": {"name": "r²SCAN, from the harmonic vibrations at Γ and the Born charges", "program": "dft", "known_error": "In our tests of r²SCAN on 200 measured infrared and Raman lines of 41 crystals, half of the frequencies were within 1.6% and nine in ten within 7%, soft ones worst, but no intensity was compared with a measurement."}, "notes": ["By symmetry, the optical modes are B1, seen in Raman spectra alone; and 3A1 + 4E, seen in both Raman and infrared spectra.", "Only a few kinds of bond are examined in naming a mode's motion, so it may also stretch others.", "The lines are at their harmonic, transverse frequencies. Stability away from Γ wasn't calculated. Intensities are areas, averaged over directions and for a mole of the formula as it's written. A relative one has the largest as 100, and is null where symmetry forbids the line. Brackets give the direction of the field that is absorbed. Only the main shares of the kinetic energy are given.", "The values leave out spin–orbit coupling.", "The remaining notes are on the crystal's structure and ground state.", "The gap in r²SCAN is typically 20 to 30% too narrow, by our tests."], "values": {"infrared_active_lines": 7, "strongest_line_cm-1": 433, "its_intensity_km_per_mol": 6822, "total_intensity_km_per_mol": 9172, "highest_polar_longitudinal_frequency_cm-1": 943, "lines": [{"frequency_cm-1": 174, "symmetry": "E (⊥ c)", "relative_intensity": 0, "raman_active": true, "kinetic_energy": "O 93%"}, {"frequency_cm-1": 200, "symmetry": "E (⊥ c)", "relative_intensity": 0, "raman_active": true, "kinetic_energy": "Zr 63%, Hf 34%"}, {"frequency_cm-1": 313, "symmetry": "A1 (∥ c)", "relative_intensity": 0, "raman_active": true, "kinetic_energy": "Zr 59%, Hf 39%"}, {"frequency_cm-1": 381, "symmetry": "B1", "relative_intensity": null, "raman_active": true, "kinetic_energy": "N 100%"}, {"frequency_cm-1": 433, "symmetry": "E (⊥ c)", "relative_intensity": 100, "raman_active": true, "kinetic_energy": "N 87%"}, {"frequency_cm-1": 522, "symmetry": "A1 (∥ c)", "relative_intensity": 10, "raman_active": true, "kinetic_energy": "N 85%"}, {"frequency_cm-1": 653, "symmetry": "E (⊥ c)", "relative_intensity": 0, "raman_active": true, "kinetic_energy": "N 99%"}, {"frequency_cm-1": 777, "symmetry": "A1 (∥ c)", "relative_intensity": 25, "raman_active": true, "kinetic_energy": "O 93%", "motion": "stretches Hf–O and Zr–O"}]}, "structure": {"cell": {"a": 4.001, "c": 10.955}, "sites": [["Hf", "2a", 0, 0, 0], ["Zr", "2a", 0, 0, 0.3565], ["O", "2a", 0, 0, 0.1773], ["N", "4b", 0, 0.5, 0.4302]], "relaxed_in": "r²SCAN", "starting_structure": "a calculated one from the Open Quantum Materials Database"}, "ground_state": {"method": "r²SCAN", "program": "dft", "energy_above_hull_meV_per_atom": 50, "magnetic_order": "none"}, "notes_on_the_results": {"notes": ["The Born charges, as means over directions and each element's atoms, are 4.56 for Hf, 4.82 for Zr, −2.32 for O and −3.53 for N. A line's dipole needn't follow from the mean Born charges, since their principal values run from −5.47 to −0.75 for O and from −4.65 to −1.34 for N.", "The remaining notes are on the crystal's structure and ground state.", "The crystal's relaxation began in space group Cm with 5 atoms in the primitive cell, and ended within 0.03 Å of the higher symmetry of space group I4mm."]}, "run_times": {"this_property": ["r²SCAN DFPT Γ-point phonons, permittivity and Born charges with their ground state (5 atoms, 200 k-points, further k-points of its own for the field's response): 35 s on 4 vCPUs (AMD EPYC)."]}}